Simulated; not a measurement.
{"formula": "PbTi(PO4)2", "space_group": "C2/c", "property": "band gap under pressure", "method": {"name": "r²SCAN, from cells of slightly less and more volume with the shape and atoms relaxed, at 0 K", "program": "dft", "known_error": "In our tests of r²SCAN on nine mostly stiff crystals without moments, the gap's dE/d ln V was on average 1.0 eV from the measured one and its dE/dP 7 meV per GPa, though a soft crystal's error per GPa can be many times that."}, "notes": ["The slopes leave out spin–orbit coupling, which can change them.", "The remaining notes are on the crystal's structure and ground state.", "In a wide-gap oxide of Ti, V, Nb, Ta, Mo or W, the gap in r²SCAN is typically 0 to 15% below the measured edge of absorption, by our tests."], "caution": "Some of these results are doubtful; see the notes after them.", "structure": {"cell": {"a": 16.72, "b": 5.18, "c": 8.249, "beta": 116.22}, "sites": [["Pb", "4e", 0, 0.662, 0.25], ["Ti", "4c", 0.25, 0.25, 0], ["P", "8f", 0.1441, 0.2374, 0.2585], ["O", "8f", 0.0505, 0.2923, 0.1137], ["O", "8f", 0.1478, 0.0247, 0.8511], ["O", "8f", 0.169, 0.4551, 0.4025], ["O", "8f", 0.2142, 0.2313, 0.1865]], "relaxed_in": "r²SCAN", "starting_structure": "a calculated one from the Materials Project"}, "values": {"gap_slope_with_pressure_meV_per_GPa": -12.7, "gap_slope_with_log_volume_eV": 0.72, "least_direct_gap_slope_with_log_volume_eV": 0.5, "hydrostatic_bulk_modulus_GPa": 57.1}, "ground_state": {"method": "r²SCAN", "program": "dft", "energy_above_hull_meV_per_atom": 0, "band_gap_eV": 3.08, "band_gap_with_spin_orbit_eV": 3.07, "magnetic_order": "none"}, "notes_on_the_results": {"notes": ["With 2% less and more volume (steps of 0.02 in ln V), and the shape and atoms relaxed, the pressure changes by +1.22 and −1.07 GPa, which is a bulk modulus of 57.1 GPa. Each 1% of volume changes a by 0.51%, b by 0.06% and c by 0.47%, and the angles too.", "The r²SCAN gap changes by −18 meV when squeezed and by +11 meV when stretched, so dE/d ln V is 0.72 eV and dE/dP is −12.7 meV per GPa. The two sides differ, so that slope is rough.", "The least direct gap changes by −10 meV when squeezed and by +10 meV when stretched, so its dE/d ln V is 0.50 eV and its dE/dP is −8.7 meV per GPa.", "A slope of under 1 eV in the volume is within the method's error, so even its sign is unsure."]}, "run_times": {"this_property": ["r²SCAN relaxation in a fixed cell, 9 runs (24 atoms, 135 k-points): from 23 s (4 steps) to 44 s (6 steps) on 16 vCPUs (AMD EPYC), summing to 4.5 min.", "r²SCAN single point with band energies, 3 runs (24 atoms, 36 k-points): from 10 s (bands at 47 k-points) to 13 s (bands at 51 k-points) on 16 vCPUs (AMD EPYC), summing to 33 s.", "Together these used 82 vCPU-minutes."]}}